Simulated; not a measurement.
{"subject": "anatase TiO₂ with Zr on 1.56% of the Ti sites (4.6×10²⁰ cm⁻³)", "series": ["Dopants on 1.56% of the Ti sites of anatase TiO₂ (4.6×10²⁰ cm⁻³)", "Zr on Ti in anatase TiO₂"], "host": {"name": "anatase TiO₂", "space_group": "I4_1/amd", "conventional_vectors_ang": {"a": [3.778, 0.0, 0.0], "b": [0.0, 3.778, 0.0], "c": [0.0, 0.0, 9.58]}, "about": "Its lattice was relaxed beforehand in our DFT code, with r²SCAN.", "conduction_edge_at": "Γ", "valence_edge_at": "0.86 of the way from Γ to X"}, "cell": {"about": "One neutral dopant in a periodic cell with the undoped lattice, so the dopants form an ordered array, all of them substitutional, with no pairs, clusters or compensating defects. It doesn't show whether so much can be dissolved, or how much of it would be active in a real sample. In particular, one neutral dopant can't form a negative DX centre by taking another's electron.", "formula": "Ti63O128Zr", "nearest_dopants_apart_ang": 14.3, "vectors_ang": [[-7.555, -7.555, 9.58], [-7.555, 7.555, -9.58], [7.555, -7.555, -9.58]]}, "structure": {"method": "r²SCAN in VASP 6.6.1 (our patched build), on a k-mesh of 3×3×3, through Γ, with our own optimiser. PBEsol first relaxed 6 starts with no symmetry in a cell of 96 atoms: the dopant on its site, with its neighbours moved out or in, with a bond broken in either of two ways, and shaken. r²SCAN then relaxed the lowest few there, each with the symmetry that it nearly had, and the best once more with no symmetry and a bond stretched. The lowest, and up to three others that might be lower at this concentration, were then relaxed in this cell. A form with less symmetry is taken only if it's lower by about 0.03 eV. In r²SCAN, a dopant whose valence differs from the replaced atom's began with a moment, and unless one is given lost it, or was lower without it. A hybrid's own relaxation, which wasn't run, might trap a carrier that this leaves free.", "site": "Ti site, beside 6 O", "point_group": "-42m", "keeps_the_site's_symmetry": true, "dopant's_move_ang": 0.0, "bonds_ang": ["O 2.026", "O 2.026", "O 2.026", "O 2.026", "O 2.115", "O 2.115"], "the_replaced_atom's_bonds_ang": ["O 1.932", "O 1.932", "O 1.932", "O 1.932", "O 1.988", "O 1.988"], "atoms_near_the_dopant_ang": ["Zr 0.000 0.000 0.000", "O 0.000 -1.967 -0.488", "O 1.967 0.000 0.488", "O -1.967 0.000 0.488", "O 0.000 1.967 -0.488", "O 0.000 0.000 -2.114", "O 0.000 0.000 2.114", "Ti -1.916 0.000 2.460", "Ti 0.000 -1.916 -2.460", "Ti 1.916 0.000 2.460", "Ti 0.000 1.916 -2.460", "Ti 0.000 -3.814 -0.019", "Ti -3.814 0.000 0.019", "Ti 0.000 3.814 -0.019", "Ti 3.814 0.000 0.019", "O 1.903 -1.894 2.823", "O -1.903 1.894 2.823", "O -1.894 -1.903 -2.823", "O -1.903 -1.894 2.823", "O 1.894 1.903 -2.823", "O 1.903 1.894 2.823", "O 1.894 -1.903 -2.823", "O -1.894 1.903 -2.823"]}, "lattice_strain": {"method": "r²SCAN in VASP 6.6.1 (our patched build): the doped cell's stress, less the undoped cell's and corrected for the plane waves' cutoff and the forces left on its atoms, over the host's stiffness. This is the strain that would free the cell, to first order, averaged over the dopant's orientations. It includes the free carriers' own effect. The bands below are at the undoped lattice, and the gap's further change is the undoped host's under this strain, in r²SCAN.", "known_error": "Against measured lattices, for 17 dopants in Si, Ge, diamond, GaAs, GaSb and two oxides, the median error in the strain over the dopants' density was 0.25 Å³, or 9%, with every sign right, which passed our check. In those oxides, Nb's in SrTiO₃ was 1% too large, and Sn's in In₂O₃ 37% too small. It has no layered host.", "mean_linear_strain_percent": 0.133, "by_axis_percent": {"across c": 0.087, "along c": 0.223}, "linear_strain_over_the_dopants'_density_ang3": 2.9, "gap's_further_change_eV": 0.0}, "bands": {"method": "Each method is a self-consistent run in VASP 6.6.1 (our patched build) on the structure above, with a Gaussian smearing of 0.08 eV and no spin–orbit coupling. Our own script unfolds its orbitals by projecting them on the host's Bloch states. A doped cell's band edge is where most of the weight of the host's edge state has gone, so the dopant's own states may lie in the gap beyond it. Where the dopant splits degenerate states, an edge or valley is the mean of those that fold onto one k-point of the cell. Changes are from the same cell with no dopant, and an edge's own shift is against the mean potential at the cores of the host's atoms beyond the dopant's neighbours. A share on an atom is that of the weight within all the atoms' spheres. Carriers count as free where over half of their orbital (or 35%, if that gives a whole number of them) lies on the host's few states nearest the edge, or nearly all on its nearest dozen, and the edge itself holds some. Two filled orbitals that share one such state evenly count as one. The plane waves reach 430 eV, with the PAW files O_GW, Ti_sv and Zr_sv. The array folds host states near the conduction edge onto each other, and the dopant's self-consistent potential mixes them. The scattering potential is the root-mean-square matrix element between those that first become nearly level, about 0.12 eV from the edge and 0.66 Å⁻¹ apart, times the cell's volume. Where a second band is nearly level at the same wavevector, the mean includes the element with it too, which may be zero by symmetry. In the Born approximation the rate of scattering between them goes as its square. It isn't a mobility, and says nothing of scattering between other states. It's left out where the dopant mixes them strongly with further levels.", "known_error": "For 11 isovalent dopants in tetrahedral hosts and In₂O₃, HSE06's change of gap, with the lattice free, always had the measured sign, and a median error of 0.02 eV, or 18% (15 to 34% in the meta-GGAs). It missed our check on the differences between one host's dopants. In our tests on F in ZnO and Al in Si, a cutoff of 620 eV with finer grids moved the meta-GGAs' change of gap, Fermi level and mass by at most 1%. For Al in 54 atoms of Si, a finer k-mesh moved HSE06's by 3%, 1% and under 1%. The array's shape matters. For 147 dopants in two shapes of cell, scaled to one concentration, r²SCAN's change of gap differed by a median of 0.012 eV (28% of it), and for one in ten by over 0.04 eV, or more than its own size.", "r²SCAN, a meta-GGA": {"k_mesh": "3×3×3, through Γ", "spin": "It was run without spin.", "outcome": "It gives no free carriers.", "undoped_gap_eV": 2.548, "gap_change_eV": 0.016, "conduction_edge": {"shift_eV": 0.01, "weight_kept_percent": 99, "on_the_dopant_percent": 0.3}, "valence_edge": {"shift_eV": -0.006, "weight_kept_percent": 99, "on_the_dopant_percent": 0.1}, "gap_between_the_cell's_filled_and_empty_bands_at_the_k_points_run_eV": 2.562, "conduction_band_at_the_level_that_one_electron_for_each_dopant_would_reach": {"slope_over_the_undoped_band's": 1.0, "at_each_pair_of_k_points": [1.0, 1.0], "with_only_the_seven_nearest_put_down_to_the_array": 1.0, "with_the_array's_own_slowing": 0.99, "weight_kept_percent": 99, "on_the_dopant_percent": 0.2, "on_the_replaced_atom_when_undoped_percent": 1.5}, "scattering_potential_for_electrons_eV_ang3": 36.0}, "TASK, a meta-GGA made for band gaps": {"k_mesh": "3×3×3, through Γ", "spin": "It was run without spin.", "outcome": "It gives no free carriers.", "undoped_gap_eV": 2.993, "gap_change_eV": 0.018, "conduction_edge": {"shift_eV": 0.013, "weight_kept_percent": 99, "on_the_dopant_percent": 0.3}, "valence_edge": {"shift_eV": -0.005, "weight_kept_percent": 99, "on_the_dopant_percent": 0.0}, "gap_between_the_cell's_filled_and_empty_bands_at_the_k_points_run_eV": 3.008, "conduction_band_at_the_level_that_one_electron_for_each_dopant_would_reach": {"slope_over_the_undoped_band's": 1.0, "at_each_pair_of_k_points": [1.0, 1.0], "with_only_the_seven_nearest_put_down_to_the_array": 1.0, "with_the_array's_own_slowing": 0.99, "weight_kept_percent": 98, "on_the_dopant_percent": 0.2, "on_the_replaced_atom_when_undoped_percent": 1.5}, "scattering_potential_for_electrons_eV_ang3": 35.0}, "LAK, a meta-GGA made for gaps and bonding": {"k_mesh": "3×3×3, through Γ", "spin": "It was run without spin.", "outcome": "It gives no free carriers.", "undoped_gap_eV": 2.74, "gap_change_eV": 0.017, "conduction_edge": {"shift_eV": 0.011, "weight_kept_percent": 99, "on_the_dopant_percent": 0.3}, "valence_edge": {"shift_eV": -0.006, "weight_kept_percent": 99, "on_the_dopant_percent": 0.1}, "gap_between_the_cell's_filled_and_empty_bands_at_the_k_points_run_eV": 2.754, "conduction_band_at_the_level_that_one_electron_for_each_dopant_would_reach": {"slope_over_the_undoped_band's": 1.0, "at_each_pair_of_k_points": [1.0, 1.0], "with_only_the_seven_nearest_put_down_to_the_array": 1.0, "with_the_array's_own_slowing": 0.99, "weight_kept_percent": 99, "on_the_dopant_percent": 0.2, "on_the_replaced_atom_when_undoped_percent": 1.5}, "scattering_potential_for_electrons_eV_ang3": 35.0}, "no_result": {"HSE06": "It wasn't run in this cell."}, "agreement": "The methods agree on the number of free carriers. At the undoped lattice the gap widens in r²SCAN, TASK and LAK."}, "run_times": ["PBEsol relaxation of a doped cell in VASP, 6 runs (96 atoms): 792 to 1,774 s each on 8 vCPUs (Intel Xeon).", "r²SCAN relaxation of a doped cell in VASP, 3 runs (96 to 192 atoms): 908 to 8,846 s each on 32 vCPUs (AMD EPYC, Intel Xeon).", "r²SCAN bands of the doped cell in VASP (192 atoms): 4,338 s on 32 vCPUs (AMD EPYC).", "r²SCAN bands of the undoped cell in VASP (192 atoms): 6,708 s on 32 vCPUs (AMD EPYC).", "TASK bands of the doped cell in VASP (192 atoms): 12,590 s on 32 vCPUs (AMD EPYC).", "TASK bands of the undoped cell in VASP (192 atoms): 9,310 s on 32 vCPUs (AMD EPYC).", "LAK bands of the doped cell in VASP (192 atoms): 5,536 s on 32 vCPUs (AMD EPYC).", "LAK bands of the undoped cell in VASP (192 atoms): 3,326 s on 32 vCPUs (Intel Xeon).", "r²SCAN stress of the doped cell in VASP (192 atoms): 4,171 s on 32 vCPUs (AMD EPYC).", "r²SCAN stress of the undoped cell in VASP (192 atoms): 6,892 s on 32 vCPUs (AMD EPYC)."]}